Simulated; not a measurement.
{"formula": "PrTm3S6", "space_group": "P2_1/m", "property": "electronic permittivity and Born charges", "method": {"name": "HSE06 perturbation theory, with the ions held, on the structure from r²SCAN", "program": "our DFT code", "known_error": "In our tests of HSE06 on 19 crystals without moments, the electronic permittivity was typically 2% from the measured one, and at worst 35% too low, but no tested crystal had 4f in the core."}, "notes": ["The indices and the reflectance, at normal incidence, hold well below the gap and above the vibrations, and the polarisability is by Clausius and Mossotti's relation. A single permittivity is a mean over directions, and the single index and the reflectance follow from the mean electronic permittivity. The principal indices are listed lowest first, and the birefringence is their spread.", "Tensors have x along a and y in the plane of a and b, and a Born tensor is that of the atom at its site's listed position, with a row for each direction of the field. An element's sites are numbered in the structure's order.", "The structure's stability wasn't tested in HSE06.", "The remaining notes are on the crystal's structure and ground state.", "Pr and Tm are calculated as trivalent, with their 4f electrons held in the core, so those moments and levels are left out. Their PAW files are pslibrary's, regenerated with an added f projector that was set by agreement with VASP.", "Tm's empty 4f level may really lie below the conduction band, and narrow the gap.", "The gap in r²SCAN is typically 20 to 30% too narrow, by our tests."], "caution": "Some of these results are doubtful; see the notes after them.", "structure": {"cell": {"a": 10.973, "b": 3.949, "c": 11.239, "beta": 108.91}, "sites": [["Pr", "2e", 0.0505, 0.25, 0.1965], ["Tm", "2e", 0.1616, 0.25, 0.5877], ["Tm", "2e", 0.4436, 0.25, 0.3333], ["Tm", "2e", 0.6792, 0.25, 0.0015], ["S", "2e", 0.121, 0.25, 0.9638], ["S", "2e", 0.3933, 0.25, 0.5571], ["S", "2e", 0.4777, 0.25, 0.1115], ["S", "2e", 0.731, 0.25, 0.7706], ["S", "2e", 0.8009, 0.25, 0.2514], ["S", "2e", 0.9182, 0.25, 0.5914]], "relaxed_in": "r²SCAN", "starting_structure": "a calculated one from the Materials Project"}, "values": {"electronic_permittivity": 6.04, "refractive_index": 2.46, "principal_refractive_indices": [2.435, 2.465, 2.47], "birefringence": 0.034, "reflectance_below_the_gap": 0.178, "electronic_polarisability_Å3_per_formula_unit": 34.5, "electronic_permittivity_tensor": [[5.95, 0, -0.05], [0, 6.08, 0], [-0.05, 0, 6.08]], "born_charges_e": [{"site": "Pr", "mean": 3.88, "tensor": [[3.78, 0, -0.15], [0, 3.99, 0], [-0.32, 0, 3.86]]}, {"site": "Tm1", "mean": 3.82, "tensor": [[3.77, 0, -0.27], [0, 4.22, 0], [-0.08, 0, 3.46]]}, {"site": "Tm2", "mean": 3.87, "tensor": [[3.06, 0, 0.32], [0, 4.1, 0], [0.12, 0, 4.45]]}, {"site": "Tm3", "mean": 3.71, "tensor": [[3.87, 0, 0.08], [0, 3.59, 0], [0.35, 0, 3.67]]}, {"site": "S1", "mean": -2.52, "tensor": [[-2.33, 0, -0.32], [0, -2.92, 0], [-0.33, 0, -2.29]]}, {"site": "S2", "mean": -2.63, "tensor": [[-3.12, 0, -0.03], [0, -2.34, 0], [-0.01, 0, -2.44]]}, {"site": "S3", "mean": -2.44, "tensor": [[-2.56, 0, 0.41], [0, -2.26, 0], [0.23, 0, -2.51]]}, {"site": "S4", "mean": -2.6, "tensor": [[-2.73, 0, -0.43], [0, -2.99, 0], [-0.23, 0, -2.07]]}, {"site": "S5", "mean": -2.51, "tensor": [[-1.84, 0, 0.2], [0, -2.51, 0], [0.23, 0, -3.18]]}, {"site": "S6", "mean": -2.58, "tensor": [[-1.9, 0, 0.19], [0, -2.88, 0], [0.03, 0, -2.95]]}]}, "ground_state": {"method": "r²SCAN", "program": "our DFT code", "energy_above_hull_meV_per_atom": 0, "magnetic_order_without_4f_moments": "none"}, "notes_on_the_results": {"notes": ["The field's k-mesh was a little too coarse. So HSE06's response is corrected by two thirds of the change that r²SCAN shows from that mesh to a converged one, since HSE06's electronic permittivity changed by about that share in our tests. Uncorrected, the mean electronic permittivity is 5.96.", "Where the gap without exact exchange is narrow or closed, as it is here, HSE06's electronic permittivity can be far off."]}, "run_times": {"this_property": ["Our DFT code, HSE06 single point (20 atoms, 18 k-points): 3.6 min on 16 vCPUs (AMD EPYC).", "Our DFT code, HSE06 DFPT permittivity and Born charges with their ground state (20 atoms, 18 k-points): 16 min on 32 vCPUs (AMD EPYC).", "Our DFT code, r²SCAN DFPT permittivity and Born charges with their ground state, 2 runs (20 atoms): 89 s (18 k-points) and 7.8 min (48 k-points, 336-point k-mesh for the field's response in a reduced basis) on 16 vCPUs (AMD EPYC).", "Together these used 12 vCPU-hours."]}}